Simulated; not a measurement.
{"formula": "Cu2SnCl6", "space_group": "R3", "property": "relaxed structure and formation energy", "method": {"name": "r²SCAN+rVV10", "program": "dft", "known_error": "On layered crystals in our tests, it missed measured formation enthalpies by 0.08 eV per atom and volumes by 1.9% on average. Its competing phases and elements may have used any of our builds. Put on one zero, their energies agreed within 0.13 meV per atom in nine of ten, but about one magnetic run in fifty ended in another state."}, "notes": ["A learned potential took the relaxation's first steps, and DFT finished it. No distortion of lower symmetry was looked for, except any that an order of spins or orbitals brings, so the crystal may be unstable against one.", "The values with spin–orbit coupling rest on a further run, with no atom moved. All the others leave it out.", "The hull is built from a list of measured and predicted phases of these elements, in the same method. Most of those were relaxed by a learned potential and then loosely by DFT, which in a few left the potential's cell as it was.", "In our tests the cohesive energies of 22 transition metals missed by 0.4 eV per atom on average, and a compound carries its elements' errors in proportion.", "A label such as Cu1 counts that element's sites, in the structure's order.", "The formation energy is relative to fcc Cu, grey Sn and Cl₂ molecules.", "r²SCAN binds monovalent Cu in halides too weakly against divalent Cu and the metal, by 0.3 to 0.5 eV for each Cu atom in our tests against measurement. So it makes the real CuCl, CuBr and CuI unstable, and halides with less Cu too stable.", "r²SCAN+rVV10 puts Cu's and Ag's filled d levels too high, so such a compound's gap is typically 1 to 2 eV too narrow, and can close."], "caution": "Some of these results are doubtful; see the notes after them.", "values": {"formation_energy_eV_per_atom": -0.957, "energy_above_hull_meV_per_atom": 0, "cohesive_energy_eV_per_atom": 3.14, "band_gap_eV": 1.0, "gap_is_direct": true, "least_direct_gap_eV": 1.0, "density_g_per_cm3": 3.73, "volume_Å3_per_atom": 22.68, "magnetic_order": "none", "formation_energy_with_spin_orbit_eV_per_atom": -0.955, "band_gap_with_spin_orbit_eV": 0.93, "least_direct_gap_with_spin_orbit_eV": 0.93, "dimensions_of_bonding": 2, "is_polar": true, "nearest_neighbours_Å": {"Cu–Cl": 2.22, "Sn–Cl": 2.48}, "neighbours": {"Cu1": "3 Cl at 2.22 Å and 1 Cu at 2.66 Å [CuCl₃ trigonal plane]", "Cu2": "3 Cl at 2.22 Å and 1 Cu at 2.66 Å [CuCl₃ trigonal plane]", "Sn": "6 Cl at 2.48 Å [SnCl₆ octahedron]", "Cl1": "1 Cu at 2.22 Å and 1 Sn at 2.48 Å (Cu–Cl–Sn 112°)", "Cl2": "1 Cu at 2.22 Å and 1 Sn at 2.48 Å (Cu–Cl–Sn 112°)"}, "shortest_distances_of_other_pairs_Å": {"Cu–Sn": 3.89}, "lowest_mixture_of_other_formulas": [{"formula": "Cu3Cl4", "space_group": "I-42m", "share_of_atoms": 0.518, "formation_energy_eV_per_atom": -0.725, "structure_is_from": "OQMD"}, {"formula": "SnCl4", "space_group": "P2_1/c", "share_of_atoms": 0.37, "formation_energy_eV_per_atom": -1.183, "structure_is_from": "the Materials Project"}, {"formula": "SnCl2", "space_group": "Pnma", "share_of_atoms": 0.111, "formation_energy_eV_per_atom": -1.218, "structure_is_from": "the Materials Project"}], "energy_above_that_mixture_meV_per_atom": -8}, "structure": {"cell": {"a": 6.345, "c": 17.567}, "sites": [["Cu", "3a", 0, 0, 0], ["Cu", "3a", 0, 0, 0.1516], ["Sn", "3a", 0, 0, 0.4085], ["Cl", "9b", 0.0088, 0.6883, 0.3255], ["Cl", "9b", 0.0131, 0.3259, 0.4897]], "relaxed_in": "r²SCAN+rVV10", "before_relaxation": {"source": "a guess, made by putting other elements into another crystal's structure, and relaxing or resizing it with learned potentials", "space_group": "R3", "cell": {"a": 6.412, "c": 18.539}, "sites": [["Cu", "3a", 0, 0, 0], ["Cu", "3a", 0, 0, 0.1377], ["Sn", "3a", 0, 0, 0.4012], ["Cl", "9b", 0.0028, 0.6891, 0.322], ["Cl", "9b", 0.0055, 0.3165, 0.4798]]}}, "notes_on_the_results": {"notes": ["Through its 3 Cl, each Cu shares corners with 3 Sn. Through its 6 Cl, Sn shares corners with 6 Cu.", "The strongest bonds, judged by their lengths, form layers, and the shortest contact between those is Cl–Cl at 3.61 Å.", "Learned potentials relaxed some other structures of this formula and put them higher, and DFT didn't calculate them, so one may still be lower.", "No lower state came from starting with parallel or opposed spins.", "The band gap is direct, at Γ. The valence bands are as high at a point near k = (0, 0, 0.6), to within 0.01 eV. Here k is in the reciprocal axes of the conventional cell."]}, "run_times": {"relaxation_and_ground_state": ["The learned potential PET-MAD, first guess at the structure, which DFT may not use (9 atoms): 14 s on 4 vCPUs (AMD EPYC).", "r²SCAN+rVV10 single point, 4 runs (9 atoms): from 7 s (3×3×3 k-mesh) to 24 s (50 k-points, spin-polarised) on 4 vCPUs (Intel Xeon), summing to 53 s.", "r²SCAN+rVV10 relaxation, 2 runs (9 atoms): 9 s (98 k-points, 8 steps) and 9 s (6×6×6 k-mesh, 2 steps) on 16 vCPUs (Intel Xeon).", "r²SCAN+rVV10 single point with band energies, 2 runs (9 atoms, 4×4×4 k-mesh): 12 s (bands at 10 k-points) and 21 s (bands at 69 k-points) on 4 vCPUs (Intel Xeon).", "r²SCAN+rVV10+SOC single point with band energies (9 atoms, 3×3×3 k-mesh, bands at 8 k-points): 10 s on 16 vCPUs (Intel Xeon).", "Together these used 14 vCPU-minutes."]}}